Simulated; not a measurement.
{"defect": "W in place of Si", "place": "2.1 Å into the Si₀.₇₅Ge₀.₂₅ from interface 1, the (001) interface of Si₀.₇₅Ge₀.₂₅ under Si", "stack": "Si₀.₇₅Ge₀.₂₅ on Si(001)", "series": ["an impurity on one Si site of Si₀.₇₅Ge₀.₂₅ (at atom Si102) in a stack of Si₀.₇₅Ge₀.₂₅ on Si(001), by its element"], "model": "The clean cell has 240 atoms and is 12.2 × 12.2 Å in the plane. It repeats 17 Å of Si₀.₇₅Ge₀.₂₅ and 16 Å of Si, with no vacuum. The cell is a coherent (001) superlattice of 17 Å of Si₀.₇₅Ge₀.₂₅ and 16 Å of Si, with Si's r²SCAN lattice constant in the plane (a = 5.444 Å). The Si₀.₇₅Ge₀.₂₅ is compressed by 0.9%. The alloy is quasi-random, with nearly its mean composition in each plane, and its band edges are those of a small cell that was chosen to match larger random ones'. It was built from the ideal lattices, and r²SCAN relaxed its atoms and, with the alloy ordered, its period.", "method": "Plane-wave PAW DFT in our DFT code, with waves that fade out about a cutoff of 510 eV and end at 561, the one k-point (¼, ¼, ¼) and 0.01 eV of Gaussian smearing. The meta-GGA r²SCAN and the screened hybrid HSE06 each relaxed all the atoms, at a fixed lattice. The learned potential PET-MAD, which knows no charge, relaxed 46 starts near this site and proposed 10 forms. Rough neutral single points, and then the relaxed states' orbitals, suggested which charges could be stable with the Fermi level between about -0.2 and 1.1 eV on HSE06's scale below. No charge past ±4 was tried, nor past ±2 in a cell that differs from the clean one only by an O atom or an added H. r²SCAN relaxed the likeliest forms, and some that were built by rule, with the charge +4, +3, +2, +1, 0, −1, −2, −3 or −4. In each charge that it held, it also relaxed any new form among the lowest two that another learned potential found from those forms and 32 or more distortions. That search had two rounds, whose starts and forms are counted together, repeats included. The second had more and other distortions, and handed up to twice as many forms to r²SCAN. HSE06 relaxed the lowest of them and further starts, with the charge +1, 0, −1 or −2. Each charge's lowest state was then solved again, in every functional, with a free spin and a search for lower electronic states. A charge counts only if it stays at the defect. Its periodic images are removed by this study's own solution of Komsa and Pasquarello's model, with a Gaussian charge and a fitted dipole between layers of calculated permittivity, lined up at the far atoms. As a check, HSE06 relaxed each state again in a cell of twice the area, without that search. A layer's band edges are calculated apart, in the same functional on a k-mesh, and lined up by the potential at its inner atoms. They are the bulk material's, and lack a thin layer's confinement, though a monolayer's are those of the lone sheet. A crystal's have r²SCAN's shift from spin–orbit coupling, which nothing else has, and a glass's lie in the tails of its bands. No energy has vibrations or temperature.", "known_errors": "Against 10 measured levels of dangling bonds at Si and SiC under SiO₂, HSE06 was 0.58 eV off on average (28% of the gap). That failed our check, as it did no better between like cases than predicting no change. On Si its +1/0 levels were on average 0.31 eV too low (28%), and its 0/−1 levels 0.13 eV too high (12%). On SiC those of a C adatom over a second-layer C, which may not be the measured centre, were 2.01 eV too high (62%). Against 46 measured levels of main-group defects in bulk crystals, placed in the middle of such stacks' channels, HSE06 gave a value for 43, and was 0.13 eV off on average (7% of the gap). That missed our marks, but beat predicting no change between like cases. Against 24 measured levels of transition metals placed likewise, HSE06 was 0.18 eV off on average (13% of the gap). That passed our check. Against 7 measured valence offsets of heterojunctions, HSE06 was 0.12 eV off on average (23% of their size). That missed our marks, but beat predicting no change between like cases. HSE06's isotropic hyperfine couplings were a median of 22% from 9 measured ones. That missed our marks, but beat predicting no change between like cases. This stack's HSE06 barrier for holes from Si₀.₇₅Ge₀.₂₅ into Si, as a mean over its interfaces, is 0.04 eV (21%) over the median of 4 laboratories' measurements. A 4×4 k-mesh moved r²SCAN's formation energies of seven defects by up to 0.03 eV (about 1%) in a stack on Si that is 12 Å wide, and a Si vacancy's by 0.18 eV (about 5%) in one of 11 Å. The search for forms had one round unless the method says two, and it can miss a lower one, above all in a glass. After one round, a harder search put some charge over 0.1 eV lower in r²SCAN in 18 of 70 random defects, by 0.55 eV on average (19% of those formation energies) and up to 1.3. After two, a third round did so in 8 of 50 others, by 0.47 eV on average (23% of those formation energies) and up to 1.0. A state with fewer than two unpaired electrons had our DFT code's light search for lower electronic states, and its standard one lowered none of 180 such states. In 139 defects, VASP's r²SCAN levels on the same structures differed by 0.02 eV on average (0.8% of the first layer's HSE06 gap).", "conventions": "Edges, levels and orbitals count from each functional's own valence edge of Si₀.₇₅Ge₀.₂₅, where that layer comes nearest to the defect. A formation energy has the Fermi level there, and exchanges atoms with bcc W and Si. A solid element has its r²SCAN structure, a dense k-mesh, and no spin unless it's Cr, Mn, Fe, Co or Ni. A hybrid's energy for a metal is a doubtful zero, as the program often warned there of an unstable state, and its search lowered Co and Ni by 0.1 to 0.3 eV an atom. Atoms keep their numbers in the clean stack. The near atoms' places count from the defect's centre, with z across the layers. Each is at its periodic image nearest that, so a bond may cross the cell's edge. An IAO charge is an atom's charge in our DFT code's intrinsic atomic orbitals. A distortion includes any shift of whole layers against each other, which so small a cell can exaggerate.", "the_site_in_the_clean_stack_in_HSE06": {"atoms": [{"atom": "Si102", "bonds_angstrom": ["Si 2.354", "Si 2.360", "Si 2.360", "Si 2.360"], "bond_angles_degrees": [107.9, 108.9, 109.3, 110.1, 110.3, 110.4], "iao_charge": 0.0}]}, "band_edges_eV": {"HSE06": {"Si₀.₇₅Ge₀.₂₅": {"valence": 0.0, "conduction": 0.91}, "Si": {"valence": -0.26, "conduction": 0.86}}, "HISS": {"Si₀.₇₅Ge₀.₂₅": {"valence": 0.0, "conduction": 1.17}, "Si": {"valence": -0.28, "conduction": 1.12}}, "TASK": {"Si₀.₇₅Ge₀.₂₅": {"valence": 0.0, "conduction": 0.83}, "Si": {"valence": -0.25, "conduction": 0.76}}, "r²SCAN": {"Si₀.₇₅Ge₀.₂₅": {"valence": 0.0, "conduction": 0.57}, "Si": {"valence": -0.24, "conduction": 0.52}}, "G₀W₀ from HSE06, in the bulk crystal, on HSE06's scale, with no like correction to the defect's levels": {"known_error": "G₀W₀'s edges aren't shown to be better than the hybrids'. It has no vertex terms or vibrations, its gap of Si is 1.41 eV, or 26% over the 1.12 measured at room temperature, and a start from r²SCAN made seven crystals' gaps 6 to 15% narrower.", "Si₀.₇₅Ge₀.₂₅": {"valence": -0.55, "conduction": 0.62}, "Si": {"valence": -0.81, "conduction": 0.6}}}, "lowest held charges as the Fermi level rises through the gap of Si₀.₇₅Ge₀.₂₅": {"HSE06": ["0", "−1"], "HISS": ["0", "−1"], "TASK": ["0", "−1"], "r²SCAN": ["0", "−1"]}, "charge_transition_levels": [{"charges": "0/−1", "eV": {"HSE06": 0.8, "HISS": 1.11, "TASK": 0.77, "r²SCAN": 0.52}, "against Si₀.₇₅Ge₀.₂₅": {"in the gap": ["HSE06", "HISS", "TASK", "r²SCAN"]}, "in_HSE06": {"both_charges_can_be_the_lowest": true, "mass_weighted_distortion_angstrom_root_u": 0.6, "from the edges of Si₀.₇₅Ge₀.₂₅, eV": {"over_valence": 0.8, "under_conduction": 0.11}, "from the edges of Si, eV": {"over_valence": 1.06, "under_conduction": 0.06}, "at the fixed atoms of charge −1": {"vertical_level_eV": 0.75, "relaxation_energy_eV": 0.05}, "eV in a cell of twice the area": 0.81}}], "U = E(q+1) + E(q−1) − 2E(q), in eV, by q": {"−1": {"r²SCAN": 0.71}}, "charge_states": [{"charge": "0", "formation_energy_eV": {"HSE06": 3.83, "HISS": 3.94, "r²SCAN": 3.57}, "in_HSE06": {"net_spin_moment_mu_B": 2, "atoms": [{"atom": "W241", "bonds_angstrom": {"Si117": 2.44, "Si97": 2.448, "Si112": 2.449, "Si92": 2.45}, "bond_angles_degrees": [107.2, 108.5, 109.7, 110.3, 110.6, 110.7], "iao_charge": 0.42}], "new_bonds_angstrom": {"Si92–W241": 2.45, "Si97–W241": 2.45, "Si112–W241": 2.45, "Si117–W241": 2.44}, "largest_move_of_a_host_atom_angstrom": {"within 5 Å": 0.09, "beyond": 0.03}, "hirshfeld_spins": {"W241": 1.57}, "hyperfine_couplings_MHz": [{"atom": "Si117", "isotope": "Si-29", "isotropic": 35.5, "principal_values": [34.0, 34.2, 38.3]}, {"atom": "Si112", "isotope": "Si-29", "isotropic": 35.0, "principal_values": [33.5, 33.6, 37.9]}, {"atom": "Si97", "isotope": "Si-29", "isotropic": 34.5, "principal_values": [33.0, 33.1, 37.5]}, {"atom": "Si92", "isotope": "Si-29", "isotropic": 34.3, "principal_values": [32.8, 32.9, 37.3]}], "localised_orbitals": [{"eV": 1.04, "spin": "down", "filling": 0.0, "share_on_the_near_atoms": 0.49, "largest_shares": {"W241": 0.23, "Si117": 0.04}}], "included_correction_for_periodic_images_eV": 0.0, "near_atoms_angstrom": {"W241": [0.0, 0.0, 0.0], "Si117": [0.62, -1.85, 1.46], "Si97": [1.9, 0.6, -1.42], "Si112": [-0.63, 1.88, 1.44], "Si92": [-1.88, -0.63, -1.44], "Si109": [-3.63, -1.22, 0.01], "Ge106": [1.21, -3.66, -0.01], "Si110": [-1.25, 3.65, 0.02], "Si107": [3.66, 1.23, 0.01], "Si82": [1.24, 2.41, -2.75], "Si90": [-2.47, 1.21, -2.76], "Si127": [2.45, -1.2, 2.78], "Si122": [1.23, 2.46, 2.77], "Si121": [-1.21, -2.44, 2.8], "Si130": [-2.42, 1.23, 2.81], "Si81": [-1.23, -2.44, -2.79], "Si87": [2.44, -1.23, -2.8]}}, "change of HSE06's formation energy in a cell of twice the area, eV": 0.0, "higher_forms_without_the_electronic_search": {"r²SCAN": [{"eV_higher": 0.7, "net_spin_moment_mu_B": 0, "new_bonds_angstrom": {"Si92–W241": 2.42, "Si97–W241": 2.42, "Si112–W241": 2.42, "Si117–W241": 2.41}}, {"eV_higher": 0.84, "net_spin_moment_mu_B": 2, "new_bonds_angstrom": {"Ge72–W241": 2.97, "Si82–W241": 2.59, "Si90–W241": 2.58, "Si92–W241": 2.51, "Ge93–W241": 2.91, "Si97–W241": 2.53, "Si100–W241": 2.85, "Si110–W241": 2.4, "Si112–Si117": 2.58, "Si112–W241": 2.52}, "broken_bonds_angstrom": {"Si110–Si112": 3.08}}, {"eV_higher": 1.38, "net_spin_moment_mu_B": 0, "new_bonds_angstrom": {"Si92–W241": 2.66, "Si97–W241": 2.37, "Si107–W241": 2.94, "Si112–W241": 2.37, "Si117–W241": 2.36, "Si122–W241": 3.0}}]}}, {"charge": "−1", "formation_energy_eV": {"HSE06": 4.64, "HISS": 5.05, "r²SCAN": 4.09}, "in_HSE06": {"net_spin_moment_mu_B": 1, "atoms": [{"atom": "W241", "bonds_angstrom": {"Si117": 2.405, "Si97": 2.414, "Si112": 2.415, "Si92": 2.417}, "bond_angles_degrees": [108.0, 109.0, 109.5, 109.8, 110.0, 110.5], "iao_charge": 0.19}], "new_bonds_angstrom": {"Si92–W241": 2.42, "Si97–W241": 2.41, "Si112–W241": 2.42, "Si117–W241": 2.41}, "largest_move_of_a_host_atom_angstrom": {"within 5 Å": 0.06, "beyond": 0.03}, "hirshfeld_spins": {"W241": 0.81}, "hyperfine_couplings_MHz": [{"atom": "W241", "isotope": "W-183", "isotropic": -29.4, "principal_values": [-49.1, -44.6, 5.5]}, {"atom": "Si112", "isotope": "Si-29", "isotropic": 40.5, "principal_values": [39.3, 40.1, 42.2]}, {"atom": "Si117", "isotope": "Si-29", "isotropic": 40.4, "principal_values": [39.0, 40.2, 42.1]}, {"atom": "Si97", "isotope": "Si-29", "isotropic": 39.2, "principal_values": [37.9, 38.7, 41.0]}], "localised_orbitals": [{"eV": -0.18, "spin": "up", "filling": 1.0, "share_on_the_near_atoms": 0.63, "largest_shares": {"W241": 0.34}}, {"eV": 0.13, "spin": "up", "filling": 1.0, "share_on_the_near_atoms": 0.82, "largest_shares": {"W241": 0.49}}, {"eV": 0.51, "spin": "down", "filling": 1.0, "share_on_the_near_atoms": 0.78, "largest_shares": {"W241": 0.45}}], "included_correction_for_periodic_images_eV": 0.04, "near_atoms_angstrom": {"W241": [0.0, -0.01, 0.01], "Si97": [1.88, 0.59, -1.39], "Si112": [-0.62, 1.85, 1.41], "Si92": [-1.86, -0.63, -1.4], "Si117": [0.62, -1.84, 1.44], "Si109": [-3.63, -1.22, 0.01], "Si110": [-1.25, 3.64, 0.02], "Si82": [1.25, 2.4, -2.74], "Si107": [3.65, 1.22, 0.02], "Ge106": [1.21, -3.66, -0.01], "Si90": [-2.47, 1.19, -2.75], "Si122": [1.22, 2.45, 2.77], "Si127": [2.44, -1.22, 2.79], "Si81": [-1.24, -2.43, -2.79], "Si130": [-2.41, 1.24, 2.81], "Si87": [2.44, -1.22, -2.79], "Si121": [-1.19, -2.44, 2.81]}}, "change of HSE06's formation energy in a cell of twice the area, eV": 0.02, "higher_forms_without_the_electronic_search": {"r²SCAN": [{"eV_higher": 0.7, "net_spin_moment_mu_B": 1, "new_bonds_angstrom": {"Si92–W241": 2.6, "Si97–Si117": 2.6, "Si109–W241": 2.54, "Ge111–W241": 2.91, "Si112–W241": 2.5, "Si117–W241": 2.48, "Ge120–W241": 2.89, "Si121–W241": 2.38, "Si130–W241": 2.56, "Si132–W241": 2.77}, "broken_bonds_angstrom": {"Si117–Si121": 3.06}}, {"eV_higher": 0.81, "net_spin_moment_mu_B": 1, "new_bonds_angstrom": {"Si77–W241": 2.88, "Si81–W241": 2.39, "Si87–W241": 2.58, "Si92–Si112": 2.62, "Si92–W241": 2.49, "Si94–W241": 2.94, "Si96–W241": 2.75, "Si97–W241": 2.55, "Ge106–W241": 2.59, "Si117–W241": 2.52}, "broken_bonds_angstrom": {"Si81–Si92": 3.08}}, {"eV_higher": 0.84, "net_spin_moment_mu_B": 1, "new_bonds_angstrom": {"Si92–W241": 2.59, "Si97–Si112": 2.64, "Si109–W241": 2.55, "Ge111–W241": 2.95, "Si112–W241": 2.48, "Si117–W241": 2.48, "Ge120–W241": 2.89, "Si121–W241": 2.54, "Si130–W241": 2.39, "Si132–W241": 2.77}, "broken_bonds_angstrom": {"Si112–Si130": 3.04}}, {"eV_higher": 0.93, "net_spin_moment_mu_B": 1, "new_bonds_angstrom": {"Si90–W241": 2.56, "Si92–Si97": 2.45, "Si92–Si117": 2.44, "Si92–W241": 2.49, "Si100–W241": 2.56, "Ge105–W241": 2.99, "Si109–W241": 2.47, "Si110–W241": 2.83, "Si112–W241": 2.39, "Ge120–W241": 2.61, "Si130–W241": 2.8}, "broken_bonds_angstrom": {"Si90–Si92": 3.21, "Si92–Si109": 3.18}}]}}], "HSE06's levels beyond that range, without the electronic search, eV": {"−1/−2": 1.42}, "charges_tried_and_not_held": {"HSE06": {"+1": "a hole lay in the stack's own filled states, wholly or in part"}, "r²SCAN": {"+4": "a hole lay in the stack's own filled states, wholly or in part", "+3": "a hole lay in the stack's own filled states, wholly or in part", "+1": "a hole lay in the stack's own filled states, wholly or in part", "−3": "an electron lay in the stack's own empty states, wholly or in part", "−4": "an electron lay in the stack's own empty states, wholly or in part"}}, "agreement_of_the_functionals": {"formation_energies_of_one_sign": "2 of 2"}, "run_times": ["r²SCAN relaxation in our DFT code (240 atoms): 38 s on 16 vCPUs (AMD EPYC).", "search of the defect's forms with the learned potential PET-MAD, 2 runs (240 atoms): 252 to 274 s each on 16 vCPUs (AMD EPYC).", "r²SCAN single point with a search for lower states in our DFT code (240 atoms): 121 s on 16 vCPUs (AMD EPYC).", "r²SCAN rough single points on the proposed forms in our DFT code, 2 runs (240 atoms): 37 to 141 s each on 16 vCPUs (AMD EPYC 9755).", "r²SCAN relaxation in our DFT code, 50 runs (240 atoms): 11 to 40 s each on one H100.", "relaxations with a learned potential, and not DFT, 6 runs (240 atoms): 4 to 10 s each on one shared H100.", "r²SCAN single point with a search for lower states in our DFT code, 6 runs (240 atoms): 17 to 31 s each on one H100.", "HSE06 relaxation in our DFT code, 2 runs (240 to 480 atoms): 15 to 34 s each on one H200.", "HSE06 single point with a search for lower states in our DFT code (240 atoms): 36 s on one H200.", "HSE06 relaxation in our DFT code, 7 runs (240 to 480 atoms): 18 to 113 s each on one H100.", "HSE06 single point with a search for lower states in our DFT code, 3 runs (240 atoms): 73 to 109 s each on one H100.", "HISS single point with a search for lower states in our DFT code, 2 runs (240 atoms): 112 to 133 s each on one H100.", "HISS single point with a search for lower states in our DFT code (240 atoms): 59 s on one H200.", "TASK single point with a search for lower states in our DFT code, 2 runs (240 atoms): 22 to 28 s each on one H100.", "TASK single point with a search for lower states in our DFT code (240 atoms): 140 s on 16 vCPUs (AMD EPYC)."]}